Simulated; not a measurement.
{"formula": "TaAl3", "space_group": "Pmmn", "property": "plasma frequency and Fermi velocity", "method": {"name": "r²SCAN", "program": "The DFT code and BoltzTraP2 26.3.1", "known_error": "In our tests on 28 metals, its plasma frequencies missed the measured ones by 13% in the median and were mostly too high, most of all in the magnets Fe and FeSn, at 1.7 and 2.6 times the measured."}, "notes": ["The sums over the Fermi surface are at 300 K, without spin–orbit coupling. The plasma frequency is Drude's, unscreened. All electrons are taken to have one mean free path λ, which isn't calculated. Correlations that make electrons heavier are left out."], "caution": "Some of these results are doubtful; see the notes after them.", "structure": {"origin_choice": 2, "cell": {"a": 5.399, "b": 13.81, "c": 5.044}, "sites": [["Ta", "2a", 0.25, 0.25, 0.0806], ["Ta", "4e", 0.25, 0.5819, 0.6444], ["Al", "2b", 0.25, 0.75, 0.9395], ["Al", "4e", 0.25, 0.0831, 0.36], ["Al", "4f", 0.0006, 0.25, 0.5649], ["Al", "8g", 0.0009, 0.583, 0.1438]], "relaxed_in": "r²SCAN", "starting_structure": "a calculated one from the Alexandria database"}, "values": {"plasma_frequency_eV": 0.78, "rms_fermi_velocity_1e5_m_per_s": 2.79, "resistivity_times_mean_free_path_1e-16_ohm_m2": 261, "lowest_plasma_frequency_eV": 0.59, "highest_plasma_frequency_eV": 0.99, "resistivity_times_mean_free_path_along_best_axis_1e-16_ohm_m2": 166, "resistivity_times_mean_free_path_along_worst_axis_1e-16_ohm_m2": 483}, "ground_state": {"method": "r²SCAN", "program": "dft", "energy_above_hull_meV_per_atom": 34, "magnetic_order": "none"}, "notes_on_the_results": {"notes": ["The plasma frequency is 0.99 eV along b, 0.70 along a and 0.59 along c, with a root mean square of 0.78. On their own k-mesh, these sums have 0.046 states per eV and atom at the Fermi level.", "The resistivity times λ is 166 × 10⁻¹⁶ Ω m² along b, 296 along a and 483 along c, with a harmonic mean of 261.", "A check of the slopes at some points suggests that the interpolation makes the plasma frequency about 3% too low.", "In this method it has few carriers, whose number rests on a slight overlap of the bands, so these figures are only rough.", "The remaining notes are on the crystal's structure and ground state.", "The crystal lies 34 meV per atom above another structure of this formula, a measured one (COD 4312726) in space group I4/mmm.", "The ground state's bands, in r²SCAN, touch or overlap only slightly, and that functional can close a real gap."]}, "run_times": {"this_property": ["r²SCAN single point with band energies, 27 runs (24 atoms, 120 k-points): from 10 s (bands at 48 k-points) to 86 s (bands at 1,156 k-points) on 16 vCPUs (AMD EPYC), summing to 20 min.", "BoltzTraP2, band interpolation and Boltzmann transport, 5 runs (24 atoms): from 2 s (7 bands, 48 irreducible k-points) to 20 s (8 bands, 1,755 irreducible k-points) on 4 vCPUs (AMD EPYC), summing to 31 s.", "BoltzTraP2, band interpolation and Boltzmann transport, 2 runs (24 atoms, 8 bands): 76 s (4,655 irreducible k-points) and 11 min (12,720 irreducible k-points) on 32 vCPUs.", "Together these used 12 vCPU-hours."]}}